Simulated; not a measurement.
{"material": "amorphous Nb₀.₉Mg₀.₁O₂.₀₁N₀.₂₂ on GaN", "family": "amorphous insulators on GaN and silicon carbide", "design": {"channel": "GaN", "host": "Nb", "guest": "Mg", "share": 0.1, "nitrogen": 0.1}, "what": "band alignment of amorphous Nb₀.₉Mg₀.₁O₂.₀₁N₀.₂₂ on GaN(0001)", "method": "The line-up is the mean of 10 stacks in r²SCAN, and the insulator's edges are the median of 6 vibrating cells in dielectric-dependent PBE0. All were quenched with the learned potential PET-MAD. The channel's edges are HSE06's, with spin–orbit coupling. The code is our DFT code, but for the channel's lattice and spin–orbit shift and the permittivity, which are VASP's. The interfaces are abrupt, with no interlayer. A stack has a gap if r²SCAN gives it over 0.3 eV at its one k-point. The others are averaged in, and the barriers are unsound if they are the majority. The optical permittivity is from r²SCAN in VASP.", "check_against_measurements": {"summary": "Barriers for holes were compared with 18 photoemission values from three groups, mostly of simple oxides on GaN. A change of insulator within one group's values was 0.63 eV off, against 1.03 eV for predicting no change, but among the metal oxides alone it was hardly better than predicting no change. Barriers for electrons failed the same check (1.6 eV off, no better than no change), and oxynitrides, the interface's own dipole and the other properties are unchecked.", "properties": {"barrier for holes": {"bar": "missed, with an error in a change of 0.63 eV, where 0.5 was allowed and predicting no change gives 1.03", "least_change_taken_as_resolved": "0.65 eV"}}, "failed": {"barrier for electrons": "an error in a change of 1.63 eV, against a bar of 0.50 and 1.60 for predicting no change"}}, "known_limit": "Against 12 measured cases on GaN and SiC, ten of this method's conduction edges were within about 0.8 eV, as often high as low. MgO's was about 3 eV too low, and that of an oxide of Al and Ti 1.5 eV too high. So a change in the barrier for electrons between insulators was no better than predicting none.", "caveats": ["By our own rule, a cell is partly crystallised if its cations' strongest Bragg peak is over half a perfect crystal's. Glassy ones have 0.15 to 0.4 of it, and some lie between.", "The hybrid's gaps of these glasses can miss those of real films by about 2 eV either way. Silica's is 9.9 eV against a measured 8.9 (Afanas'ev and Stesmans, 2000), and MgO's barriers on GaN are 2.3 eV for holes and 0.1 for electrons, against a measured 1.2 and 2.8 (Supardan and colleagues, 2019)."], "percent_of_stacks_with_a_gap": 100.0, "channel_gap_ev": 3.154, "values": {"electron_barrier_ev": 0.626, "hole_barrier_ev": 0.6, "insulator_gap_ev": 4.38}, "standard_errors_of_sampling": {"electron_barrier_ev": 0.12, "hole_barrier_ev": 0.108, "insulator_gap_ev": 0.142}, "partly_crystallised_but_counted_with_the_rest": {"stacks": "0 of 10", "cells_of_the_glass": "0 of 6"}, "definitions": "The barrier for holes is the channel's valence edge less the insulator's, and that for electrons is the insulator's conduction edge less the channel's. By our own rule, the glass's valence edge passes over one filled level for every 20 anions, which in oxides usually puts it 0.2 to 0.7 eV under the highest, and with nitrogen can put it further. Its conduction edge passes over up to as many empty levels that are spread over fewer than ten atoms.", "run_times": ["r²SCAN and HSE06 on the channel's crystal in our DFT code (4 atoms): 11 s on 16 vCPUs (Intel Xeon).", "melt, quench and vibrations of the glass with PET-MAD, 6 runs (97 atoms): 2,249 to 3,621 s each on 4 vCPUs (AMD EPYC).", "r²SCAN relaxation of the glass in our DFT code, 6 runs (97 atoms): 188 to 632 s each on 16 vCPUs (Intel Xeon).", "levels of the glass in our DFT code, once with HSE06 and twice with dielectric-dependent PBE0, 6 runs (97 atoms): 363 to 1,350 s each on 16 vCPUs (Intel Xeon).", "melt and quench of the insulator on the channel with PET-MAD, 10 runs (284 atoms): 697 to 2,693 s each on 16 vCPUs (AMD EPYC, Intel Xeon).", "r²SCAN relaxation of the stack in our DFT code, 10 runs (374 atoms): 374 to 1,761 s each on 16 vCPUs (Intel Xeon)."]}